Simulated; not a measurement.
{"formula": "C22H34MnN6O12", "space_group": "P-1", "property": "Bader charges", "method": {"name": "r²SCAN+rVV10, with Bader's analysis of the density", "program": "our DFT code", "known_error": "In our tests on over 100 crystals, our DFT code's and VASP's mean charges of an element differed by 0.01 e in the median, and by about 0.3 e at most, in perchlorates, where our DFT code's match a calculation with all the electrons."}, "notes": ["Sites are numbered by element in the order of the structure's list, and are given only where an element's atoms differ by 0.05 e or more.", "A Bader charge is not an oxidation state: in a salt it's usually smaller, and in an alloy it also counts how the atoms share the space.", "Our own script averages the atoms' charges, and gives any maximum of the density on a bond between two like atoms of a non-metal or metalloid to those atoms.", "The remaining notes are on the crystal's structure and ground state.", "Without a U, the gap in r²SCAN+rVV10 of a compound with moments on an open d shell can be several times too narrow.", "r²SCAN+rVV10 can choose the wrong magnetic order, or give one to a crystal that really has none."], "caution": "The crystal's structure or ground state is in some doubt; see the notes after the results.", "values": {"mean_charges_e": {"N": -1.33, "H": 0.29, "Mn": 1.57, "C": 0.53, "O": -1.26}, "charges_of_unlike_sites_e": {"H1": 0.08, "H2": 0.03, "H3": 0.15, "H4": 0.02, "H5": 0.07, "H6": 0.05, "H7": 0.04, "H8": 0.09, "H9": 0.05, "H10": 0.61, "H11": 0.12, "H12": 0.63, "H13": 0.63, "H14": 0.63, "H15": 0.61, "H16": 0.64, "H17": 0.48, "C1": 1.04, "C2": -0.02, "C3": 0.02, "C4": -0.02, "C5": 0.36, "C6": 1.75, "C7": -0.02, "C8": 0.44, "C9": 0.37, "C10": 0.37, "C11": 1.54}, "mean_basin_volumes_Å3": {"N": 12.7, "H": 4.5, "Mn": 10.2, "C": 8.5, "O": 17.5}}, "structure": {"cell": {"a": 6.996, "b": 8.745, "c": 11.54, "alpha": 96.37, "beta": 99.88, "gamma": 109.28}, "sites": [["N", "2i", 0.0788, 0.2668, 0.0516], ["N", "2i", 0.1215, 0.5047, 0.1592], ["N", "2i", 0.4707, 0.7024, 0.4511], ["H", "2i", 0.0503, 0.3545, 0.7897], ["H", "2i", 0.0425, 0.5353, 0.6403], ["H", "2i", 0.1101, 0.7173, 0.8226], ["H", "2i", 0.0643, 0.6745, 0.4243], ["H", "2i", 0.1886, 0.1838, 0.3786], ["H", "2i", 0.2224, 0.7417, 0.2516], ["H", "2i", 0.2694, 0.5102, 0.5101], ["H", "2i", 0.3108, 0.3625, 0.9518], ["H", "2i", 0.3189, 0.4616, 0.3678], ["H", "2i", 0.2916, 0.0094, 0.271], ["H", "2i", 0.3625, 0.6614, 0.0886], ["H", "2i", 0.3709, 0.0577, 0.9583], ["H", "2i", 0.4256, 0.5859, 0.7611], ["H", "2i", 0.4255, 0.1544, 0.0901], ["H", "2i", 0.464, 0.7642, 0.7326], ["H", "2i", 0.4889, 1.0046, 0.7235], ["H", "2i", 0.4873, 0.7943, 0.5187], ["Mn", "1a", 0, 0, 0], ["C", "2i", 0.0157, 0.3406, 0.1358], ["C", "2i", 0.0764, 0.0261, 0.6242], ["C", "2i", 0.0904, 0.578, 0.3673], ["C", "2i", 0.1073, 0.1018, 0.4323], ["C", "2i", 0.0938, 0.6268, 0.2451], ["C", "2i", 0.1449, 0.0442, 0.7571], ["C", "2i", 0.1863, 0.1288, 0.5549], ["C", "2i", 0.2311, 0.3892, 0.0193], ["C", "2i", 0.2586, 0.5376, 0.0851], ["C", "2i", 0.2879, 0.5536, 0.426], ["C", "2i", 0.3756, 0.2771, 0.6081], ["O", "2i", -0.0019, 0.9713, 0.1861], ["O", "2i", 0.331, 0.0673, 0.8018], ["O", "2i", 0.3356, 0.0505, 0.0368], ["O", "2i", 0.3791, 0.3758, 0.6945], ["O", "2i", 0.4103, 0.6904, 0.7867], ["O", "2i", 0.432, 0.0469, 0.3203]], "relaxed_in": "r²SCAN+rVV10", "starting_structure": "a measured one from the Crystallography Open Database"}, "ground_state": {"method": "r²SCAN+rVV10", "program": "our DFT code", "energy_above_hull_meV_per_atom": 138, "magnetic_order": "ferromagnetic", "kind_of_order_is_decided_in_this_method": false}, "notes_on_the_results": {"notes": ["The remaining notes are on the crystal's structure and ground state.", "Its volume ends 7% smaller than in the measured structure from which it began. The calculation leaves out thermal and zero-point expansion.", "The magnetic order is undecided, since the lowest states are too close to rank with confidence.", "The gap depends on the order: in r²SCAN+rVV10 and on the same k-points, another state, with opposed spins and no net moment, has a gap that is 0.06 eV wider."]}, "run_times": {"this_property": ["Our DFT code, r²SCAN+rVV10 single point with Bader charges (75 atoms, 72 k-points, spin-polarised): 2.3 min on 16 vCPUs (AMD EPYC)."]}}